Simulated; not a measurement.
{"formula": "C18H12Br2O2", "space_group": "P2_1", "property": "band gap", "method": {"name": "HSE06, without phonons or spin–orbit coupling, but for the values that name the coupling", "program": "dft", "known_error": ""}, "notes": ["HSE06's band edges were sought on its k-mesh, at points where the ground state's bands lie at or near their edges, and where its own levels pointed to a narrower gap. So a place that symmetry doesn't fix is usually taken from those bands, and is only rough.", "Coordinates of k are in the reciprocal axes of the conventional cell."], "caution": "The crystal's structure or ground state is in some doubt; see the notes after the results.", "values": {"band_gap_eV": 2.57, "gap_type": "indirect", "valence_top_at": "near k = (0.5, 0.03, −0.16)", "conduction_bottom_at": "Γ", "least_direct_gap_eV": 2.85, "least_direct_gap_at": "Γ", "band_gap_with_spin_orbit_eV": 2.56}, "structure": {"cell": {"a": 4.217, "b": 17.732, "c": 9.574, "beta": 92.48}, "sites": [["C", "2a", 0.0149, 0, 0.0789], ["C", "2a", 0.0214, 0.8683, 0.5668], ["C", "2a", 0.039, 0.101, 0.2533], ["C", "2a", 0.0482, 0.2032, 0.4276], ["C", "2a", 0.0755, 0.7287, 0.3405], ["C", "2a", 0.1357, 0.0277, 0.2118], ["C", "2a", 0.1505, 0.1302, 0.3849], ["C", "2a", 0.1495, 0.7459, 0.6575], ["C", "2a", 0.1706, 0.6444, 0.8335], ["C", "2a", 0.1757, 0.5433, 1.0076], ["C", "2a", 0.2681, 0.7171, 0.7894], ["C", "2a", 0.2808, 0.6167, 0.9668], ["C", "2a", 0.3448, 0.9866, 0.3003], ["C", "2a", 0.3566, 0.0871, 0.4708], ["C", "2a", 0.4539, 0.0166, 0.4274], ["C", "2a", 0.4198, 0.2319, -0.0045], ["C", "2a", 0.474, 0.7599, 0.8757], ["C", "2a", 0.4858, 0.6616, 0.0504], ["H", "2a", 0.0122, 0.2656, 0.7435], ["H", "2a", 0.2129, 0.3558, 0.3951], ["H", "2a", 0.1016, 0.9237, 0.6031], ["H", "2a", -0.0119, 0.3673, 0.5473], ["H", "2a", 0.1028, 0.6713, 0.3004], ["H", "2a", 0.3046, 0.7492, 0.3823], ["H", "2a", 0.2581, 0.2656, 0.9307], ["H", "2a", 0.4245, 0.9315, 0.2684], ["H", "2a", 0.442, 0.1101, 0.5702], ["H", "2a", 0.3794, 0.4844, 0.507], ["H", "2a", 0.4252, 0.1405, 0.8493], ["H", "2a", 0.4494, 0.3147, 0.1592], ["O", "2a", 0.1582, 0.2298, 0.5549], ["O", "2a", 0.2519, 0.8158, 0.6233], ["Br", "2a", 0.1289, 0.9009, 0.0267], ["Br", "2a", 0.3061, 0.5084, 0.1883]], "relaxed_in": "r²SCAN+rVV10", "starting_structure": "a measured one from the Crystallography Open Database"}, "ground_state": {"method": "r²SCAN+rVV10", "program": "dft", "energy_above_hull_meV_per_atom": 230, "band_gap_eV": 2.02, "magnetic_order": "none"}, "notes_on_the_results": {"notes": ["The gap with spin–orbit coupling is HSE06's, less the 0.01 eV that the coupling takes from the gap in r²SCAN on this structure.", "The remaining notes are on the crystal's structure and ground state.", "The crystal's relaxation moved far from the starting structure."]}, "run_times": {"this_property": ["HSE06 single point with band energies (68 atoms, 12 k-points, bands at 5 k-points): 86 s on 32 vCPUs (Intel Xeon).", "r²SCAN single point, 2 runs (68 atoms): 27 s (16 k-points) and 38 s (64 k-points) on 16 vCPUs (Intel Xeon).", "r²SCAN single point with band energies, 3 runs (68 atoms, 16 k-points): from 28 s (bands at 22 k-points) to 47 s (bands at 17 k-points) on 16 vCPUs (Intel Xeon), summing to 2.0 min.", "r²SCAN+SOC single point with band energies (68 atoms, 16 k-points, with a search for the band edges over many further k-points): 5.3 min on 16 vCPUs (Intel Xeon).", "Together these used 3.0 vCPU-hours.", "Of these, the runs added for a study of the band edges with spin–orbit coupling (methods run: r²SCAN, r²SCAN+SOC) used 2.2 vCPU-hours.", "A calculation may also rest on runs that weren't added for it."]}}